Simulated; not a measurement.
{"formula": "PbIF", "space_group": "P4/nmm", "property": "lattice thermal conductivity", "of": {"temperature_K": 300}, "method": {"name": "the phonons' Boltzmann equation with three-phonon, four-phonon and isotope scattering, and wave-like tunnelling between branches, on forces from r²SCAN+rVV10", "program": "The DFT code, phono3py 4.13 and FourPhonon 1.3, with our own scripts for the force constants", "known_error": "In our tests near 300 K, some in PBEsol, crystals that were too anharmonic for this method or had imaginary modes came out at 0.3 to 4 times the measured value."}, "notes": ["Wavevectors q are in the reciprocal axes of the conventional cell.", "The vibrations are calculated without spin–orbit coupling, which can shift them with such heavy atoms.", "The remaining notes are on the crystal's structure and ground state.", "Without spin–orbit coupling, the gap in r²SCAN+rVV10 of a halide of Tl or Pb is typically about 10% too narrow.", "With spin–orbit coupling a gap in r²SCAN+rVV10 is usually too narrow, so it needn't be nearer the real one than the gap without."], "caution": "Some of these results are doubtful; see the notes after them.", "values": {"conductivity_W_per_m_K": null}, "structure": {"origin_choice": 2, "cell": {"a": 4.21, "c": 8.906}, "sites": [["Pb", "2c", 0.25, 0.25, 0.1607], ["I", "2c", 0.25, 0.25, 0.6654], ["F", "2a", 0.75, 0.25, 0]], "relaxed_in": "r²SCAN+rVV10", "starting_structure": "a measured one from the Crystallography Open Database"}, "ground_state": {"method": "r²SCAN+rVV10", "program": "dft", "energy_above_hull_meV_per_atom": 0, "magnetic_order": "none"}, "notes_on_the_results": {"notes": ["The conductivity isn't settled, since at 300 K the calculated widths of its phonons are on average 9.2% of their frequencies, and we trust this perturbation theory only up to 8%. The fitted force constants give no imaginary phonon.", "The solution itself came to 0.79 W/(m K), as a mean over directions. That and the figures below may be far off, and count as no values. In our tests, crystals that were too anharmonic mostly came out at 0.4 to 0.9 times their measured conductivities, but CuI at 4 times. The force constants were fitted to the forces in 108 randomly displaced supercells, with Born charges found by perturbation theory with r²SCAN.", "By direction, the solution came to 1.01 W/(m K) in the plane of a and b, and 0.35 along c. The lowest isn't settled, since much of it is tunnelling between modes, which this method overestimates across weakly bound layers or chains.", "The heat capacity is 1.52 MJ/(m³ K). In displacements as large as classical thermal motion's, the cubic forces are 23% of the harmonic ones. The strongest bonds set that figure, which says little of a loosely held atom. Over all the modes, most of which carry little heat, the phonons' widths are on average 9.2% of their frequencies. Four-phonon collisions make 19% of the scattering of those that carry the heat.", "Half of the heat is carried by phonons below 28 cm⁻¹, and nine tenths below 85, in a spectrum that reaches 332 and whose widest gap runs from 111 to 146. Half is carried by free paths of over 7.9 nm, in modes that hold 1.6% of the heat capacity. Half is carried by phonons that are faster than 1.2 km/s, and half by those that live longer than 6.4 ps. These medians follow whichever modes still carry the heat, so more scattering can raise them.", "By frequency, in steps of 20 cm⁻¹ from zero, the shares of the heat are 38, 27, 9, 13, 4, 1, 0, 0, 1 and 2%, with 4% above 200. By branch, counted from the lowest at each wavevector, the first 6 carry 23, 19, 28, 2, 3 and 3%, and the other 12 together 22%.", "These are the 8 modes with the largest shares of the heat on this mesh of 2,023 wavevectors, each with its number of equivalent wavevectors, its frequency, speed and lifetime, and their joint share: branch 3 at q = (1/17, 0, 0), ×4, 14 cm⁻¹, 2.9 km/s, 46 ps, 5.2%; branch 3 at q = (1/17, 0, 1/7), ×8, 17 cm⁻¹, 2.5 km/s, 20 ps, 3.1%; branch 1 at q = (1/17, 0, 1/7), ×8, 7 cm⁻¹, 1.0 km/s, 110 ps, 3.1%; branch 3 at q = (0, 0, 1/7), ×2, 9 cm⁻¹, 1.6 km/s, 120 ps, 2.4%; branch 2 at q = (1/17, 1/17, 0), ×4, 11 cm⁻¹, 1.6 km/s, 69 ps, 2.1%; branch 1 at q = (1/17, 0, 0), ×4, 7 cm⁻¹, 1.4 km/s, 70 ps, 1.9%; branch 2 at q = (1/17, 0, 0), ×4, 8 cm⁻¹, 1.7 km/s, 43 ps, 1.7%; branch 3 at q = (1/17, 1/17, 1/7), ×8, 22 cm⁻¹, 2.5 km/s, 11 ps, 1.5%. The modes nearest Γ also stand for the longer waves that the mesh misses, so their shares, and those of the lowest frequencies, depend on the mesh. The four-phonon rates are sampled at random, so the lifetime and share of a mode that is scattered mostly that way can be far off.", "It would be 25% higher without four-phonon scattering, the same with one isotope of each element, and 1% lower by relaxation times, which treat every collision as resisting the flow. Tunnelling between modes gives 14% of it, or 0.11 W/(m K), which is left out of the shares of the heat above. Our own correction for the longest sound waves, which phono3py's mesh samples poorly, gives 9% of the conductivity. In grains of 100 nm, whose walls scatter every phonon, it is 0.66 W/(m K), or 84% as much. That includes 0.11 W/(m K) of tunnelling, which was calculated again with the walls' scattering added to the modes' widths. Of the heat in those grains, tunnelling aside, half is carried below 35 cm⁻¹ and nine tenths below 99, and the lowest three branches carry 63%. Tunnelling isn't calculated again for the mean values without four-phonon scattering and with one isotope of each element, but is held at 0.11 W/(m K).", "By the fitted force constants, the lowest optical mode at Γ is 42 cm⁻¹, moving the atoms mostly perpendicular to c, with 94% of its kinetic energy on Pb; and the lowest mode of the waves that double the cell, at Z, is 14 cm⁻¹, moving the atoms mostly perpendicular to c, with 79% of its kinetic energy on Pb and 18% on I. Under 40 cm⁻¹ the fit can be off by tens of cm⁻¹, and can hide a weak instability. A mode can be low because its atoms are heavy, so these shares needn't show which atom is held most loosely.", "At 300 K its phonons are strongly damped. Heat then also shifts their frequencies, which is left out, and can change the value by a third or more.", "A separate calculation of its harmonic spectrum, by frozen waves, found no imaginary mode at its own wavevectors."]}, "run_times": {"this_property": ["Drawing of randomly displaced supercells: 1 s on 4 vCPUs (Intel Xeon).", "r²SCAN+rVV10 single point, 60 runs: from 11 s (18 atoms, 2×2×2 k-mesh) to 23 s (30 atoms, 6 k-points) on 4 vCPUs (AMD EPYC), summing to 15 min.", "r²SCAN+rVV10 single point, 52 runs (30 atoms): from 7 s (8 k-points) to 14 s (16 k-points) on 16 vCPUs (AMD EPYC), summing to 8.2 min.", "r²SCAN DFPT permittivity and Born charges with their ground state (6 atoms, 100 k-points, further k-points of its own for the field's response): 23 s on 4 vCPUs (AMD EPYC).", "phono3py and FourPhonon, phonon Boltzmann transport with three-phonon scattering and randomly sampled four-phonon processes, after a fit of force constants to given forces (6 atoms, 2,023 three-phonon q-points): 4.2 min on 16 vCPUs (AMD EPYC).", "Together these used 4.4 vCPU-hours."]}}